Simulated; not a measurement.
{"formula": "KMnAmWO6", "space_group": "P2_1", "property": "electric field gradients and quadrupole couplings", "method": {"name": "r²SCAN+U (U = 1.7 eV on Mn and 3 eV on W)", "program": "dft", "known_error": "In our tests on 74 crystals, none a known magnet or with a U, 83 quadrupole couplings lay typically 10% from the measured ones, but small ones can be far off, and in four salts with nearly degenerate d orbitals Fe's Mössbauer splittings were mostly 1.6 to 3 times too large."}, "notes": ["The gradients are for atoms at rest. Vzz is the tensor's principal value of largest size. A coupling is the size of eQVzz/h, for the isotope's tabulated quadrupole moment Q (Stone, IAEA, INDC(NDS)-0833, 2021). A site's number counts its element's sites in the structure's order.", "Spin–orbit coupling is left out, which can move the gradients at and beside Am and W. In our tests it moved some heavy elements' by next to nothing, and Bi's in Bi₂Se₃ by over half.", "We haven't compared a gradient at W with measurement, so the known error doesn't cover it.", "The gradients are those of the magnetic state, whose order, uneven filling of the orbitals or slight distortion can give a site a gradient or an asymmetry that the structure's symmetry forbids. Where it makes a site's atoms differ, the largest is given. An NQR line leaves out the hyperfine field of that order, which would split it.", "The remaining notes are on the crystal's structure and ground state.", "Nearly all the compounds of Am from which the hull is built are copies of like elements' compounds, so a missing competing phase is likelier than usual.", "A partly filled 5f shell has several states in r²SCAN, and a calculation can end in one that is up to 0.1 eV per atom above the lowest, with another gap and another ranking of the magnetic orders. In our tests against measurement, r²SCAN bound trivalent americium too weakly, by about 0.8 eV for each Am atom, and tetravalent by 0.4. So it can make americium divalent where it really isn't.", "The ground state's moments on americium are the spins alone, without the orbital moments that spin–orbit coupling brings. In trivalent americium, the usual kind, the orbital moment cancels the spin, so americium may really have no moment.", "r²SCAN puts the filled 5f levels of americium too high and the empty ones too low, so the real gap may be much wider than r²SCAN's, as it was by 1.5 to 2 eV in our tests of three dioxides.", "The ground state's band edges weren't searched for again with spin–orbit coupling, so its gap with that may be too wide. The ground state's two gaps alone don't show whether spin–orbit coupling has inverted the bands.", "With spin–orbit coupling a gap in r²SCAN+U is usually too narrow, unless the bands are inverted, so it needn't be nearer the real one than the gap without.", "r²SCAN+U can choose the wrong magnetic order, or give one to a crystal that really has none."], "caution": "Some of these results are doubtful; see the notes after them.", "values": {"sites": {"K": {"Vzz_1e21_V_per_m2": 1.62, "asymmetry": 0.28, "isotope": "39K", "quadrupole_coupling_size_MHz": 2.37, "highest_NQR_line_MHz": 1.2}, "Mn": {"Vzz_1e21_V_per_m2": -0.63, "asymmetry": 0.66, "Vzz_axis": "at 74° to its shortest bond (to O)", "isotope": "55Mn", "quadrupole_coupling_size_MHz": 5.04, "highest_NQR_line_MHz": 1.41}, "Am": {"Vzz_1e21_V_per_m2": null}, "W": {"Vzz_1e21_V_per_m2": 4.95, "asymmetry": 0.32}, "O1": {"Vzz_1e21_V_per_m2": 1.97, "asymmetry": 0.96, "isotope": "17O", "quadrupole_coupling_size_MHz": 1.22, "highest_NQR_line_MHz": 0.324}, "O2": {"Vzz_1e21_V_per_m2": 3.22, "asymmetry": 0.74, "isotope": "17O", "quadrupole_coupling_size_MHz": 1.99, "highest_NQR_line_MHz": 0.551}, "O3": {"Vzz_1e21_V_per_m2": 2.05, "asymmetry": 0.77, "isotope": "17O", "quadrupole_coupling_size_MHz": 1.27, "highest_NQR_line_MHz": 0.349}, "O4": {"Vzz_1e21_V_per_m2": 1.46, "asymmetry": 0.19, "isotope": "17O", "quadrupole_coupling_size_MHz": 0.906, "highest_NQR_line_MHz": 0.27}, "O5": {"Vzz_1e21_V_per_m2": 2.5, "asymmetry": 0.05, "isotope": "17O", "quadrupole_coupling_size_MHz": 1.55, "highest_NQR_line_MHz": 0.465}, "O6": {"Vzz_1e21_V_per_m2": 2.85, "asymmetry": 0.16, "isotope": "17O", "quadrupole_coupling_size_MHz": 1.76, "highest_NQR_line_MHz": 0.526}}}, "structure": {"cell": {"a": 5.581, "b": 5.633, "c": 8.176, "beta": 90.44}, "sites": [["K", "2a", 0.2473, 0, 0.0011], ["Mn", "2a", 0.2526, 0.5224, 0.756], ["Am", "2a", 0.2492, 0.0582, 0.5003], ["W", "2a", 0.2419, 0.5157, 0.2489], ["O", "2a", 0.0358, 0.2, 0.7528], ["O", "2a", 0.0695, 0.2228, 0.2496], ["O", "2a", 0.1756, 0.4907, 0.4958], ["O", "2a", 0.2831, 0.517, 0.0261], ["O", "2a", 0.4455, 0.7828, 0.3033], ["O", "2a", 0.4732, 0.8196, 0.6952]], "relaxed_in": "r²SCAN+U (U = 1.7 eV on Mn and 3 eV on W)", "starting_structure": "a guess, made by putting other elements into another crystal's structure, with its cell estimated from like compounds, by learned potentials and a fit to DFT's volumes"}, "ground_state": {"method": "r²SCAN+U", "program": "dft", "energy_above_hull_meV_per_atom": 1, "magnetic_order": "antiferromagnetic", "kind_of_order_is_decided_in_this_method": false}, "notes_on_the_results": {"notes": ["In 10²¹ V/m², Vzz comes out as −24.0 (asymmetry 0.86) at Am. That isn't given as a value, since the f shell may be partly filled, and this calculation can't be relied on for which of its orbitals are filled.", "By Löwdin's projections, Mn's d orbitals hold 5.22 electrons, and dxy + dx²−y² − (dxz + dyz)/2 − dz² is 0.00, with z along the axis of Vzz. These counts move charge from anions to cations, so they compare only between sites with like neighbours, and to about 0.03 electron. A positive imbalance makes Vzz more positive, but uneven p orbitals, which aren't counted, often outweigh it.", "Where the asymmetry is near 1, Vzz's sign and axis say little.", "The remaining notes are on the crystal's structure and ground state.", "The magnetic order is undecided, since the lowest states are too close to rank with confidence."]}, "run_times": {"this_property": ["r²SCAN+U single point with electric field gradients (40 atoms, 84 k-points, spin-polarised): 2.1 min on 16 vCPUs (Intel Xeon).", "r²SCAN+U single point (40 atoms, 84 k-points, spin-polarised): 7.9 min on 16 vCPUs (Intel Xeon).", "Together these used 2.7 vCPU-hours."]}}